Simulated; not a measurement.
{"series": "The ions of TaCl₄₋ₙBrₙ, in the gas", "what_changes": "the number of Cl ligands that Br replaces, n", "about": "These values are gathered from the members' own records, and the series may have further members that aren't given here. A pair of members is compared in the methods that have both. The methods disagree on it if two put it in opposite orders, each by more than any stated margin, and it's otherwise too close to tell if one is within that margin. Signs are counted likewise. A percentage is null where the mean size is within the margin. Agreement between methods doesn't show that they're right.", "quantities": [{"quantity": "the vertical ionisation energy, in eV", "methods_and_checks": ["Single points in PySCF, in a triple-zeta basis with diffuse functions (quadruple zeta for CCSD(T)), on ωB97X-D3(BJ) structures, with a shared spin–orbit shift and, unless the value is vertical, zero-point energy. A member may never have been made. The check that follows covers only the members that are marked as within it. On 24 measured vertical ionisation energies of transition metals' compounds (d⁰ and d¹⁰ halides and oxides, metallocenes and two carbonyls), ωB97M-V is off by a mean of 0.22 eV (2.3%), which passes the limit of 5% that was set beforehand, as do its trends."], "members": [{"member": "TaCl4", "ωB97M-V": 7.76, "PBE0-D3(BJ)": 7.63, "r²SCAN-D4": 7.49, "B2GP-PLYP-D3(BJ)": 7.47, "CCSD(T)": 7.55}, {"member": "TaCl3Br", "ωB97M-V": 7.65, "PBE0-D3(BJ)": 7.5, "r²SCAN-D4": 7.35, "B2GP-PLYP-D3(BJ)": 7.32, "CCSD(T)": 7.41}, {"member": "TaCl2Br2", "ωB97M-V": 7.55, "PBE0-D3(BJ)": 7.38, "r²SCAN-D4": 7.23, "B2GP-PLYP-D3(BJ)": 7.19, "CCSD(T)": 7.3}, {"member": "TaClBr3", "ωB97M-V": 7.46, "PBE0-D3(BJ)": 7.27, "r²SCAN-D4": 7.12, "B2GP-PLYP-D3(BJ)": 7.06, "CCSD(T)": 7.18}, {"member": "TaBr4", "ωB97M-V": 7.38, "PBE0-D3(BJ)": 7.18, "r²SCAN-D4": 7.03, "B2GP-PLYP-D3(BJ)": 6.95, "CCSD(T)": 7.09}], "agreement": {"margin": 0.05, "all methods": {"on_each_member's_sign": {"agree": 5, "disagree": 0}, "on_each_pair's_order": {"agree": 10, "disagree": 0}}, "PBE0-D3(BJ) against ωB97M-V": {"on_each_member's_sign": {"agree": 5, "disagree": 0}, "on_each_pair's_order": {"agree": 10, "disagree": 0}, "mean_difference": -0.168, "mean_absolute_difference_as_percent_of_the_mean_size": 2.2, "mean_absolute_difference_in_changes_between_members_as_percent_of_their_mean_size": 18.9}, "r²SCAN-D4 against ωB97M-V": {"on_each_member's_sign": {"agree": 5, "disagree": 0}, "on_each_pair's_order": {"agree": 10, "disagree": 0}, "mean_difference": -0.316, "mean_absolute_difference_as_percent_of_the_mean_size": 4.2, "mean_absolute_difference_in_changes_between_members_as_percent_of_their_mean_size": 21.1}, "B2GP-PLYP-D3(BJ) against ωB97M-V": {"on_each_member's_sign": {"agree": 5, "disagree": 0}, "on_each_pair's_order": {"agree": 10, "disagree": 0}, "mean_difference": -0.362, "mean_absolute_difference_as_percent_of_the_mean_size": 4.8, "mean_absolute_difference_in_changes_between_members_as_percent_of_their_mean_size": 36.8}, "CCSD(T) against ωB97M-V": {"on_each_member's_sign": {"agree": 5, "disagree": 0}, "on_each_pair's_order": {"agree": 10, "disagree": 0}, "mean_difference": -0.254, "mean_absolute_difference_as_percent_of_the_mean_size": 3.4, "mean_absolute_difference_in_changes_between_members_as_percent_of_their_mean_size": 21.1}}}, {"quantity": "the adiabatic ionisation energy, in eV", "methods_and_checks": ["Single points in PySCF, in a triple-zeta basis with diffuse functions (quadruple zeta for CCSD(T)), on ωB97X-D3(BJ) structures, with a shared spin–orbit shift and, unless the value is vertical, zero-point energy. A member may never have been made. Each ion has the lowest form that any start reached. Other isomers weren't searched for, and may lie lower. The check that follows covers only the members that are marked as within it. On 23 measured adiabatic ionisation energies of transition metals' compounds (small oxides, carbonyls, Cp compounds and three monofluorides), ωB97M-V is off by a mean of 0.22 eV (2.9%), which passes the limit of 5% that was set beforehand, as do its trends."], "members": [{"member": "TaCl4", "ωB97M-V": 7.26, "PBE0-D3(BJ)": 7.13, "r²SCAN-D4": 7.02, "B2GP-PLYP-D3(BJ)": 7.02, "CCSD(T)": 7.13}, {"member": "TaCl3Br", "ωB97M-V": 7.2, "PBE0-D3(BJ)": 7.06, "r²SCAN-D4": 6.95, "B2GP-PLYP-D3(BJ)": 6.94, "CCSD(T)": 7.06}, {"member": "TaCl2Br2", "ωB97M-V": 7.15, "PBE0-D3(BJ)": 7.0, "r²SCAN-D4": 6.88, "B2GP-PLYP-D3(BJ)": 6.86, "CCSD(T)": 7.0}, {"member": "TaClBr3", "ωB97M-V": 7.11, "PBE0-D3(BJ)": 6.94, "r²SCAN-D4": 6.82, "B2GP-PLYP-D3(BJ)": 6.78, "CCSD(T)": 6.94}, {"member": "TaBr4", "ωB97M-V": 7.06, "PBE0-D3(BJ)": 6.88, "r²SCAN-D4": 6.76, "B2GP-PLYP-D3(BJ)": 6.71, "CCSD(T)": 6.88}], "agreement": {"margin": 0.05, "all methods": {"on_each_member's_sign": {"agree": 5, "disagree": 0}, "on_each_pair's_order": {"agree": 7, "disagree": 0, "too_close_to_tell": 3}}, "PBE0-D3(BJ) against ωB97M-V": {"on_each_member's_sign": {"agree": 5, "disagree": 0}, "on_each_pair's_order": {"agree": 7, "disagree": 0, "too_close_to_tell": 3}, "mean_difference": -0.154, "mean_absolute_difference_as_percent_of_the_mean_size": 2.2, "mean_absolute_difference_in_changes_between_members_as_percent_of_their_mean_size": 26.5}, "r²SCAN-D4 against ωB97M-V": {"on_each_member's_sign": {"agree": 5, "disagree": 0}, "on_each_pair's_order": {"agree": 7, "disagree": 0, "too_close_to_tell": 3}, "mean_difference": -0.27, "mean_absolute_difference_as_percent_of_the_mean_size": 3.8, "mean_absolute_difference_in_changes_between_members_as_percent_of_their_mean_size": 32.7}, "B2GP-PLYP-D3(BJ) against ωB97M-V": {"on_each_member's_sign": {"agree": 5, "disagree": 0}, "on_each_pair's_order": {"agree": 7, "disagree": 0, "too_close_to_tell": 3}, "mean_difference": -0.294, "mean_absolute_difference_as_percent_of_the_mean_size": 4.1, "mean_absolute_difference_in_changes_between_members_as_percent_of_their_mean_size": 59.2}, "CCSD(T) against ωB97M-V": {"on_each_member's_sign": {"agree": 5, "disagree": 0}, "on_each_pair's_order": {"agree": 7, "disagree": 0, "too_close_to_tell": 3}, "mean_difference": -0.154, "mean_absolute_difference_as_percent_of_the_mean_size": 2.2, "mean_absolute_difference_in_changes_between_members_as_percent_of_their_mean_size": 26.5}}}, {"quantity": "the adiabatic electron affinity, in eV", "methods_and_checks": ["Single points in PySCF, in a triple-zeta basis with diffuse functions (quadruple zeta for CCSD(T)), on ωB97X-D3(BJ) structures, with a shared spin–orbit shift and, unless the value is vertical, zero-point energy. A member may never have been made. Each ion has the lowest form that any start reached. Other isomers weren't searched for, and may lie lower. The check that follows covers only the members that are marked as within it. On 36 measured adiabatic electron affinities of transition metals' compounds (mostly oxides and carbonyls, with only two halides), ωB97M-V is off by a mean of 0.20 eV (9.8%), which passes the limit of 12% that was set beforehand, as do its trends."], "members": [{"member": "TaCl4", "note": "The singlet of TaCl4⁻ lies too close to its triplet to be sure of its spin.", "ωB97M-V": 1.92, "PBE0-D3(BJ)": 1.79, "r²SCAN-D4": 1.7, "B2GP-PLYP-D3(BJ)": 1.74, "CCSD(T)": 1.82}, {"member": "TaCl3Br", "note": "The singlet of TaCl3Br⁻ lies too close to its triplet to be sure of its spin.", "ωB97M-V": 2.01, "PBE0-D3(BJ)": 1.87, "r²SCAN-D4": 1.78, "B2GP-PLYP-D3(BJ)": 1.81, "CCSD(T)": 1.91}, {"member": "TaCl2Br2", "ωB97M-V": 2.08, "PBE0-D3(BJ)": 1.93, "r²SCAN-D4": 1.85, "B2GP-PLYP-D3(BJ)": 1.87, "CCSD(T)": 1.98}, {"member": "TaClBr3", "ωB97M-V": 2.15, "PBE0-D3(BJ)": 2.0, "r²SCAN-D4": 1.92, "B2GP-PLYP-D3(BJ)": 1.92, "CCSD(T)": 2.05}, {"member": "TaBr4", "ωB97M-V": 2.22, "PBE0-D3(BJ)": 2.06, "r²SCAN-D4": 1.98, "B2GP-PLYP-D3(BJ)": 1.97, "CCSD(T)": 2.11}], "agreement": {"margin": 0.05, "all methods": {"on_each_member's_sign": {"agree": 5, "disagree": 0}, "on_each_pair's_order": {"agree": 8, "disagree": 0, "too_close_to_tell": 2}}, "PBE0-D3(BJ) against ωB97M-V": {"on_each_member's_sign": {"agree": 5, "disagree": 0}, "on_each_pair's_order": {"agree": 10, "disagree": 0}, "mean_difference": -0.146, "mean_absolute_difference_as_percent_of_the_mean_size": 7.0, "mean_absolute_difference_in_changes_between_members_as_percent_of_their_mean_size": 9.5}, "r²SCAN-D4 against ωB97M-V": {"on_each_member's_sign": {"agree": 5, "disagree": 0}, "on_each_pair's_order": {"agree": 10, "disagree": 0}, "mean_difference": -0.23, "mean_absolute_difference_as_percent_of_the_mean_size": 11.1, "mean_absolute_difference_in_changes_between_members_as_percent_of_their_mean_size": 5.4}, "B2GP-PLYP-D3(BJ) against ωB97M-V": {"on_each_member's_sign": {"agree": 5, "disagree": 0}, "on_each_pair's_order": {"agree": 8, "disagree": 0, "too_close_to_tell": 2}, "mean_difference": -0.214, "mean_absolute_difference_as_percent_of_the_mean_size": 10.3, "mean_absolute_difference_in_changes_between_members_as_percent_of_their_mean_size": 23.0}, "CCSD(T) against ωB97M-V": {"on_each_member's_sign": {"agree": 5, "disagree": 0}, "on_each_pair's_order": {"agree": 10, "disagree": 0}, "mean_difference": -0.102, "mean_absolute_difference_as_percent_of_the_mean_size": 4.9, "mean_absolute_difference_in_changes_between_members_as_percent_of_their_mean_size": 2.7}}}, {"quantity": "the peak of the total cross section for ionisation by electrons, in Å²", "methods_and_checks": ["The binary-encounter-Bethe (BEB) model, on PySCF's Hartree–Fock orbitals with its threshold moved to DFT's ionisation energy, or on G₀W₀'s levels from ωB97X-D3(BJ). Both have core potentials beyond Ne. On 1 measured peak cross section of a transition metal's compound, BEB on Hartree–Fock's levels is off by 0.30 Å² (2.0%), but that is too few to judge."], "members": [{"member": "TaCl4", "BEB on Hartree–Fock's levels": 15.6, "BEB on G₀W₀'s levels": 18.0}, {"member": "TaCl3Br", "BEB on Hartree–Fock's levels": 16.5, "BEB on G₀W₀'s levels": 19.0}, {"member": "TaCl2Br2", "BEB on Hartree–Fock's levels": 17.3, "BEB on G₀W₀'s levels": 19.9}, {"member": "TaClBr3", "BEB on Hartree–Fock's levels": 18.2, "BEB on G₀W₀'s levels": 20.8}, {"member": "TaBr4", "BEB on Hartree–Fock's levels": 19.0, "BEB on G₀W₀'s levels": 21.8}], "agreement": {"BEB on G₀W₀'s levels against BEB on Hartree–Fock's levels": {"on_each_member's_sign": {"agree": 5, "disagree": 0}, "on_each_pair's_order": {"agree": 10, "disagree": 0}, "mean_difference": 2.58, "mean_absolute_difference_as_percent_of_the_mean_size": 14.9, "mean_absolute_difference_in_changes_between_members_as_percent_of_their_mean_size": 10.6}}}, {"quantity": "the mean static electronic polarisability, in Å³", "methods_and_checks": ["ωB97M-V without its VV10 term, in PySCF, with all electrons in x2c-TZVPPall and diffuse functions. The polarisability is the electronic part alone, from the dipole in small static fields. The check that follows covers only the members that are marked as within it. On 16 measured polarisabilities (of hydrides, halides, three metallocenes and OsO4), ωB97M-V is off by a mean of 0.31 Å³ (3.6%), which passes the limit of 6% that was set beforehand, as do its trends."], "members": [{"member": "TaCl4", "ωB97M-V": 14.7}, {"member": "TaCl3Br", "ωB97M-V": 15.9}, {"member": "TaCl2Br2", "ωB97M-V": 17.2}, {"member": "TaClBr3", "ωB97M-V": 18.4}, {"member": "TaBr4", "ωB97M-V": 19.6}]}]}